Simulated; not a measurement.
{"formula": "Na5CaH7", "space_group": "Cmcm", "property": "spin–orbit splittings at the band edges", "method": {"name": "r²SCAN with spin–orbit coupling", "program": "dft", "known_error": "In our tests on 11 semiconductors with no atom heavier than tellurium, r²SCAN's split-off energies were typically 5% under the measured ones (in Carrier and Wei, arXiv:cond-mat/0403409), while its gaps are usually too narrow, and its spin splittings have had only one test against measurement (Sakano et al., arXiv:1205.3005)."}, "notes": ["The bands, and so the gap, were made self-consistent with spin–orbit coupling, with no atom moved.", "The crystal has an inversion, which with time reversal keeps every level twofold, so no band's spins are split.", "Coordinates of k are in the reciprocal axes of the conventional cell.", "The remaining notes are on the crystal's structure and ground state.", "The gap in r²SCAN is typically 20 to 30% too narrow, by our tests."], "values": {"r²SCAN_gap_without_the_coupling_eV": 3.58, "r²SCAN_gap_with_the_coupling_eV": 3.58, "valence_top_at": "near k = (0.28, 0.17, 0)", "conduction_bottom_at": "Γ", "valence_spin_splitting_meV": 0, "valence_spin_splitting_coefficient_α_eV_Å": 0, "conduction_spin_splitting_meV": 0, "conduction_spin_splitting_coefficient_α_eV_Å": 0}, "structure": {"cell": {"a": 3.343, "b": 11.118, "c": 19.085}, "sites": [["Na", "4a", 0, 0, 0], ["Na", "8f", 0, 0.2753, 0.0759], ["Na", "8f", 0, 0.4569, 0.6515], ["Ca", "4c", 0, 0.8032, 0.25], ["H", "4c", 0, 0.4375, 0.25], ["H", "8f", 0, 0.0942, 0.6189], ["H", "8f", 0, 0.1975, 0.1833], ["H", "8f", 0, 0.3656, 0.5369]], "relaxed_in": "r²SCAN", "starting_structure": "a calculated one from the Alexandria database"}, "ground_state": {"method": "r²SCAN", "program": "dft", "energy_above_hull_meV_per_atom": 31, "magnetic_order": "none"}, "notes_on_the_results": {"notes": ["Without the coupling, neither edge is a threefold level that lies clear of the other bands, so no split-off energy is given."]}, "run_times": {"this_property": ["r²SCAN+SOC single point with band energies (26 atoms, 40 k-points, with a search for the band edges over many further k-points): 29 s on 16 vCPUs (Intel Xeon)."]}}